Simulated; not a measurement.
{"material": "amorphous Hf₀.₇Ga₀.₃O₁.₈₅ on In₂AsP", "family": "amorphous insulators on silicon, germanium and other cubic channels", "design": {"channel": "In2AsP", "host": "Hf", "guest": "Ga", "share": 0.3, "nitrogen": 0}, "what": "one cell of amorphous Hf₀.₇Ga₀.₃O₁.₈₅", "formula": "Ga12Hf28O74", "method": "Quenched from the melt with the learned potential PET-MAD, which also gave the vibrations, and relaxed with its cell in r²SCAN (our DFT code). The gap with vibrations is from one snapshot, so its difference from the gap at rest is noisy. A gap is at Γ. It passes over one filled level for every 20 anions, and up to as many empty ones that are spread over fewer than ten atoms. The optical permittivity is from r²SCAN in VASP.", "check_against_measurements": {"summary": "This method failed its check, against internal photoemission from one group on 12 channels and photoemission from seven groups on silicon. Between channels, a change in the insulator's conduction edge over the channel's valence edge was 0.68 eV off (root mean square), where 0.5 was allowed and predicting no change gives 0.70. A change of insulator was 0.69 eV off for electrons, against 0.64, and 0.87 for holes, against 0.92. Without silica, both were about twice as far off as predicting no change. Against internal photoemission, the conduction edges of insulators other than silica lay 0.5 eV too low on silicon, on average, and 0.5 eV too high on germanium. Barriers for holes were 0.7 eV too high on average, and Al₂O₃'s and HfO₂'s on silicon 0.9 to 2.3 eV too high. Nine of the alloy channels weren't compared, SiGe among them. The channel's gap, which the barrier for electrons subtracts, is unchecked, as are the density, the permittivity and the bonds.", "properties": {}}, "caveats": ["By our own rule, a cell is partly crystallised if its cations' strongest Bragg peak is over half a perfect crystal's. Glassy ones have 0.15 to 0.4 of it, and some lie between.", "The hybrid's gaps of these glasses can miss those of real films by about 2 eV either way. Silica's is 9.9 eV against a measured 8.9 (Afanas'ev and Stesmans, 2000)."], "quench_ps": 13.8, "partly_crystallised": false, "density_g_cm3": 7.996, "optical_permittivity_zz": 3.961, "gap_ev": {"r2scan": 4.289, "hse06": 5.386, "dielectric_dependent_pbe0": 6.157, "dielectric_dependent_pbe0_with_vibrations": 5.964}, "cations": {"Ga": {"anions_around": 4.417, "median_bond_angstrom": 1.884}, "Hf": {"anions_around": 6.5, "median_bond_angstrom": 2.111}}, "largest_force_left_ev_angstrom": 0.041, "structure_from_learned_potential": {"lattice_angstrom": [[11.362, 0.0, 0.0], [0.0, 11.362, 0.0], [0.0, 0.0, 11.362]], "sites_fractional": [["Hf", 0.9856, 0.8243, 0.2297], ["Ga", 0.4039, 0.0246, 0.373], ["Ga", 0.2029, 0.7351, 0.6432], ["Ga", 0.8519, 0.7641, 0.659], ["Hf", 0.7182, 0.2114, 0.9503], ["O", 0.2411, 0.0973, 0.3903], ["O", 0.0419, 0.8209, 0.4095], ["O", 0.6815, 0.2365, 0.1489], ["Hf", 0.7605, 0.9284, 0.0848], ["O", 0.6662, 0.3273, 0.8161], ["O", 0.5224, 0.7787, 0.8642], ["O", 0.1211, 0.9864, 0.5608], ["Hf", 0.278, 0.8183, 0.1507], ["O", 0.3028, 0.5287, 0.5572], ["O", 0.6476, 0.0013, 0.2274], ["O", 0.3312, 0.6603, 0.2372], ["O", 0.7464, 0.8714, 0.9098], ["O", 0.9156, 0.9938, 0.2668], ["O", 0.4103, 0.9789, 0.8215], ["Ga", 0.0328, 0.9734, 0.7045], ["O", 0.3958, 0.7545, 0.0324], ["Hf", 0.466, 0.3587, 0.8591], ["Ga", 0.0078, 0.6661, 0.4533], ["Hf", 0.1935, 0.9139, 0.4204], ["O", 0.4605, 0.5032, 0.9821], ["O", 0.3978, 0.4528, 0.3357], ["Hf", 0.9464, 0.3027, 0.7355], ["O", 0.1806, 0.6598, 0.8977], ["O", 0.977, 0.4459, 0.1252], ["Ga", 0.7081, 0.5417, 0.7353], ["O", 0.9307, 0.2265, 0.2097], ["Hf", 0.3508, 0.6202, 0.4128], ["Hf", 0.2154, 0.4872, 0.9082], ["O", 0.699, 0.6989, 0.6736], ["O", 0.609, 0.0251, 0.0155], ["O", 0.7725, 0.5175, 0.2484], ["O", 0.9068, 0.2292, 0.8881], ["Hf", 0.5556, 0.6566, 0.9908], ["O", 0.3673, 0.0782, 0.0988], ["Hf", 0.4394, 0.0783, 0.6627], ["O", 0.0864, 0.3392, 0.6358], ["Hf", 0.7954, 0.5169, 0.433], ["O", 0.7022, 0.4599, 0.5738], ["Hf", 0.9108, 0.4753, 0.9515], ["Hf", 0.4023, 0.5001, 0.16], ["O", 0.4005, 0.3122, 0.1569], ["O", 0.5457, 0.4909, 0.7326], ["O", 0.2346, 0.3157, 0.4704], ["O", 0.5347, 0.2346, 0.9737], ["Hf", 0.3314, 0.2792, 0.3293], ["Hf", 0.2614, 0.2067, 0.0643], ["O", 0.6839, 0.8823, 0.4931], ["O", 0.0993, 0.1273, 0.0609], ["O", 0.9379, 0.6425, 0.9951], ["O", 0.232, 0.4954, 0.0908], ["O", 0.5855, 0.9462, 0.68], ["Hf", 0.7276, 0.034, 0.6267], ["O", 0.3424, 0.7132, 0.7243], ["O", 0.3531, 0.8926, 0.2973], ["O", 0.1482, 0.8434, 0.7526], ["O", 0.8627, 0.6773, 0.5228], ["O", 0.7902, 0.3391, 0.3793], ["O", 0.9339, 0.8599, 0.0585], ["O", 0.0195, 0.1861, 0.4237], ["O", 0.5956, 0.1506, 0.5738], ["O", 0.4687, 0.1585, 0.3174], ["O", 0.7943, 0.0843, 0.4624], ["O", 0.7971, 0.8096, 0.2519], ["Hf", 0.0584, 0.7938, 0.9255], ["Hf", 0.5327, 0.1418, 0.138], ["Hf", 0.8143, 0.3501, 0.1922], ["O", 0.8568, 0.4634, 0.7718], ["O", 0.9685, 0.6498, 0.2885], ["O", 0.2594, 0.7621, 0.4867], ["O", 0.0596, 0.4162, 0.8739], ["O", 0.7805, 0.3771, 0.0152], ["O", 0.6702, 0.6489, 0.392], ["Ga", 0.9756, 0.095, 0.9599], ["Hf", 0.3366, 0.821, 0.8682], ["Hf", 0.1389, 0.4617, 0.5225], ["Hf", 0.0556, 0.1238, 0.2535], ["O", 0.9235, 0.74, 0.8014], ["O", 0.0133, 0.9692, 0.8684], ["O", 0.1357, 0.9381, 0.2407], ["O", 0.8298, 0.0803, 0.0307], ["O", 0.5515, 0.598, 0.1662], ["O", 0.8141, 0.2478, 0.6221], ["O", 0.28, 0.139, 0.6655], ["O", 0.121, 0.7261, 0.1396], ["O", 0.1735, 0.5414, 0.3593], ["O", 0.2127, 0.8781, 0.9887], ["Hf", 0.1506, 0.1722, 0.5616], ["Ga", 0.6266, 0.7323, 0.5264], ["Ga", 0.6975, 0.6625, 0.2287], ["Hf", 0.7576, 0.9559, 0.3515], ["O", 0.0926, 0.6285, 0.5942], ["O", 0.8781, 0.9254, 0.649], ["O", 0.4698, 0.2599, 0.7125], ["O", 0.2989, 0.3117, 0.9303], ["O", 0.1912, 0.2537, 0.2246], ["O", 0.3319, 0.4735, 0.7821], ["O", 0.4, 0.9804, 0.5232], ["Ga", 0.4148, 0.5734, 0.6728], ["Ga", 0.8681, 0.2262, 0.4604], ["O", 0.97, 0.4836, 0.4595], ["O", 0.7059, 0.5978, 0.8964], ["Ga", 0.8096, 0.7225, 0.9256], ["Hf", 0.0926, 0.5561, 0.1998], ["Hf", 0.6343, 0.3088, 0.6482], ["Hf", 0.5942, 0.9442, 0.8547], ["O", 0.4823, 0.6585, 0.5317], ["O", 0.7032, 0.0922, 0.8009], ["O", 0.0198, 0.1395, 0.6894], ["O", 0.6936, 0.7416, 0.0766]]}, "structure_after_r2scan": {"lattice_angstrom": [[11.346, 0.011, -0.121], [0.011, 11.088, -0.128], [-0.121, -0.128, 11.588]], "sites_fractional": [["Hf", 0.9872, 0.8243, 0.2249], ["Ga", 0.4103, 0.0207, 0.3788], ["Ga", 0.2042, 0.7423, 0.6381], ["Ga", 0.8591, 0.7611, 0.6549], ["Hf", 0.7118, 0.2099, 0.9496], ["O", 0.2465, 0.0981, 0.3967], ["O", 0.0367, 0.8289, 0.4045], ["O", 0.6745, 0.2409, 0.1566], ["Hf", 0.7611, 0.9292, 0.0859], ["O", 0.6627, 0.3288, 0.8202], ["O", 0.5164, 0.7746, 0.8666], ["O", 0.1233, 0.9843, 0.5628], ["Hf", 0.2789, 0.8235, 0.1484], ["O", 0.3002, 0.5319, 0.5549], ["O", 0.6461, 0.0001, 0.2259], ["O", 0.3247, 0.655, 0.2357], ["O", 0.746, 0.8642, 0.9139], ["O", 0.9081, 0.9975, 0.2564], ["O", 0.413, 0.9794, 0.8201], ["Ga", 0.0384, 0.9741, 0.709], ["O", 0.3963, 0.7591, 0.0357], ["Hf", 0.4662, 0.357, 0.8589], ["Ga", 0.0028, 0.6704, 0.4453], ["Hf", 0.192, 0.9164, 0.4202], ["O", 0.4526, 0.5044, 0.9822], ["O", 0.4025, 0.4508, 0.336], ["Hf", 0.9514, 0.3052, 0.7364], ["O", 0.1895, 0.6637, 0.8981], ["O", 0.9834, 0.4473, 0.1222], ["Ga", 0.7055, 0.5425, 0.7378], ["O", 0.9307, 0.2346, 0.2113], ["Hf", 0.3515, 0.6184, 0.4122], ["Hf", 0.2213, 0.4855, 0.9061], ["O", 0.7048, 0.7001, 0.6733], ["O", 0.612, 0.0272, 0.0128], ["O", 0.7764, 0.5238, 0.2544], ["O", 0.9093, 0.2404, 0.8906], ["Hf", 0.5543, 0.6595, 0.9956], ["O", 0.3637, 0.0716, 0.0969], ["Hf", 0.4405, 0.0736, 0.6649], ["O", 0.0814, 0.3443, 0.6293], ["Hf", 0.7874, 0.5171, 0.436], ["O", 0.7016, 0.4588, 0.5764], ["Hf", 0.9157, 0.4613, 0.9564], ["Hf", 0.4038, 0.4951, 0.1605], ["O", 0.4008, 0.3046, 0.1596], ["O", 0.5444, 0.4896, 0.7306], ["O", 0.237, 0.3159, 0.473], ["O", 0.5332, 0.2359, 0.9758], ["Hf", 0.3311, 0.2767, 0.3337], ["Hf", 0.2611, 0.2072, 0.0652], ["O", 0.6819, 0.8857, 0.49], ["O", 0.0961, 0.1317, 0.0637], ["O", 0.9374, 0.6378, 0.9846], ["O", 0.2334, 0.4854, 0.0862], ["O", 0.5902, 0.9345, 0.6805], ["Hf", 0.7282, 0.0291, 0.6242], ["O", 0.3408, 0.7159, 0.7224], ["O", 0.3533, 0.8894, 0.2992], ["O", 0.1536, 0.8486, 0.7545], ["O", 0.8584, 0.6838, 0.5136], ["O", 0.786, 0.3368, 0.3805], ["O", 0.9331, 0.8586, 0.0577], ["O", 0.0196, 0.1856, 0.4235], ["O", 0.5958, 0.1461, 0.5748], ["O", 0.4696, 0.1548, 0.3181], ["O", 0.7994, 0.08, 0.4654], ["O", 0.8021, 0.8036, 0.2574], ["Hf", 0.0594, 0.7952, 0.9287], ["Hf", 0.5311, 0.1398, 0.1394], ["Hf", 0.8081, 0.3532, 0.1951], ["O", 0.8536, 0.4646, 0.7767], ["O", 0.981, 0.6497, 0.2822], ["O", 0.2583, 0.7637, 0.4848], ["O", 0.0647, 0.4147, 0.869], ["O", 0.7773, 0.3764, 0.0207], ["O", 0.6584, 0.6488, 0.3941], ["Ga", 0.9736, 0.1009, 0.9603], ["Hf", 0.3331, 0.8206, 0.8703], ["Hf", 0.1355, 0.4641, 0.5173], ["Hf", 0.0532, 0.1278, 0.2524], ["O", 0.9311, 0.7383, 0.7952], ["O", 0.0108, 0.9706, 0.8701], ["O", 0.1344, 0.9421, 0.2409], ["O", 0.8292, 0.0849, 0.0274], ["O", 0.5537, 0.5875, 0.1666], ["O", 0.8154, 0.2456, 0.6252], ["O", 0.2823, 0.1386, 0.6654], ["O", 0.1223, 0.7266, 0.1308], ["O", 0.1778, 0.5328, 0.3577], ["O", 0.2115, 0.884, 0.9892], ["Hf", 0.1531, 0.1737, 0.5631], ["Ga", 0.6231, 0.7362, 0.5307], ["Ga", 0.6909, 0.6665, 0.2345], ["Hf", 0.7574, 0.955, 0.349], ["O", 0.0891, 0.6378, 0.5858], ["O", 0.8827, 0.9263, 0.6506], ["O", 0.472, 0.2555, 0.7135], ["O", 0.3014, 0.3059, 0.9295], ["O", 0.1927, 0.2531, 0.2278], ["O", 0.331, 0.4698, 0.7784], ["O", 0.4036, 0.9744, 0.5241], ["Ga", 0.4123, 0.5725, 0.672], ["Ga", 0.8683, 0.2271, 0.4636], ["O", 0.9661, 0.4883, 0.453], ["O", 0.6981, 0.6019, 0.897], ["Ga", 0.8158, 0.7167, 0.9074], ["Hf", 0.1049, 0.5547, 0.1979], ["Hf", 0.6351, 0.3075, 0.6529], ["Hf", 0.5951, 0.9395, 0.8523], ["O", 0.4806, 0.6589, 0.5363], ["O", 0.7011, 0.0909, 0.7998], ["O", 0.0282, 0.1417, 0.6951], ["O", 0.6732, 0.7556, 0.0922]]}, "run_times": ["r²SCAN and HSE06 on the channel's crystal in our DFT code (8 atoms): 118 s on 16 vCPUs (AMD EPYC).", "melt, quench and vibrations of the glass with PET-MAD, 6 runs (114 atoms): 1,248 to 3,515 s each on 4 vCPUs (AMD EPYC, Intel Xeon).", "r²SCAN relaxation of the glass in our DFT code, 6 runs (114 atoms): 141 to 385 s each on 16 vCPUs (AMD EPYC).", "levels of the glass in our DFT code, once with HSE06 and twice with dielectric-dependent PBE0, 6 runs (114 atoms): 635 to 1,113 s each on 16 vCPUs (AMD EPYC, Intel Xeon).", "melt and quench of the insulator on the channel with PET-MAD, 10 runs (251 atoms): 736 to 4,495 s each on 16 vCPUs (AMD EPYC, Intel Xeon).", "r²SCAN relaxation of the stack in our DFT code, 10 runs (251 atoms): 392 to 1,135 s each on 16 vCPUs (AMD EPYC, Intel Xeon)."]}